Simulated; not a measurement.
{"formula": "CuTe", "space_group": "Pmmn", "property": "sound speeds, the Debye temperature, and rough estimates of the thermal conductivity", "method": {"name": "Christoffel's equation for sound, starting from the crystal as relaxed in BLYP", "program": "dft", "in_general": "The elastic constants, from strained cells in the ground state's own method, give the speeds and the Debye temperature. Cahill's model gives the conductivity of a glass, and Slack's formula a rough one for the crystal, with no scattering calculated and the anharmonicity guessed from Poisson's ratio. In our test on 51 measured crystals, with r²SCAN's elastic constants, Slack's was typically off by a factor of 2.6, either way. The ground state's own program gives the stresses. Our own scripts fit the elastic constants to them, and apply the published formulas."}, "caution": "Some of these results are doubtful; see the notes after them.", "structure": {"origin_choice": 2, "cell": {"a": 3.897, "b": 3.924, "c": 13.626}, "sites": [["Cu", "2a", 0.25, 0.25, 0.0006], ["Te", "2b", 0.25, 0.75, 0.1331]], "relaxed_in": "BLYP", "starting_structure": "a measured one from the Crystallography Open Database"}, "values": {"longitudinal_sound_speed_of_a_polycrystal_in_km/s": null, "shear_sound_speed_of_a_polycrystal_in_km/s": null, "Debye_mean_of_the_sound_speeds_in_km/s": null, "highest_sound_speed_in_any_direction_in_km/s": null, "lowest_sound_speed_in_any_direction_in_km/s": null, "acoustic_impedance_of_a_polycrystal_in_MRayl": null, "Debye_temperature_from_the_elastic_constants_in_K": null, "least_lattice_thermal_conductivity_at_300_K_by_Cahill's_model_in_W/(m_K)": null, "lattice_thermal_conductivity_at_300_K_by_Slack's_formula_in_W/(m_K)": null}, "notes_on_the_results": {"notes": ["Sound, from the elastic constants by the DFT code's BLYP: there are no speeds to give.", "Elastic constants in GPa (atoms relaxed under strains of about 2%, x along a and y in the plane of a and b): C₁₁ = 16.7, C₁₂ = 7.9, C₁₃ = 0.1, C₂₂ = 17.9, C₂₃ = 0.1, C₃₃ = 0.2, C₄₄ = 0.0, C₅₅ = −0.1, C₆₆ = 7.6.", "No moduli are given, since the strain ε₃ costs too little to tell whether the crystal is mechanically stable."], "on_the_method": {"caveats": ["Its layers, chains or molecules are all but unbound in this functional, so its volume probably depends on where the relaxation stopped."]}}, "run_times": {"this_calculation": ["BLYP relaxation in a fixed cell for the elastic constants, 6 runs (4 atoms, 2,166 k-points, cell with vacuum): from 48 s (5 steps) to 2.3 min (3 steps) on 16 vCPUs, summing to 9.7 min."]}}